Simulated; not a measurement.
{"material": "Pm-3m ThRh₃(100) on P4₁2₁2 Ti₅Si₄(001)", "family": "joints between two conductors", "design": {"substrate": "Ti5Si4", "film": "ThRh3", "fit": 1}, "method": "One abrupt interface between two stoichiometric slabs in vacuum, at 0 K, with the film strained to the substrate. Indices are on the axes of each space group's standard setting. Each crystal was relaxed beforehand in r²SCAN+rVV10 in VASP. The learned potential PET-MAD ranked its faces and endings, and with D3 chose the arrangement, and but for magnetic metals and some other magnets set the film's thinning and inner displacements and each slab's far face, which DFT holds as they are. r²SCAN+rVV10 in our DFT code (PAW, 480 eV, dipole correction) relaxed up to 6 Å on each side of the interface, and the same atoms of each slab alone, for up to three pairs of endings. The values are those of the pair with the highest work of separation less the cost of its two cuts, which is the potential's less what the bare slabs gain in DFT.", "check_against_measurements": {"summary": "The works were compared with published values for 30 pairs. The 6 pairs of solid elements, whose values rest on estimated surface energies, were 0.27 J/m² off (root mean square), but the 24 of a metal on a carbide, nitride or boride, mostly measured as liquid drops and then raised by 28% (the median by which the solid metals' calculated surface energies exceed their liquids' measured surface tensions), were 1.3 J/m² too high on average, and their differences hardly beat predicting none (1.15 against 1.26 J/m²). The work functions of 41 faces, nearly all of elements, were 0.31 eV off, and 0.11 eV too low on average. Works between other compounds, and the distance, are unchecked. About a fifth of the library was added after this comparison: most of its magnets, ordered alloys and semimetals, every crystal of over 24 atoms, and those with Pr, Nd or a noble gas.", "properties": {"work of separation": {"bar": "missed, with an error in a change of 1.18 J/m², against a bar of 0.45 and 1.44 for predicting no change", "least_change_taken_as_resolved": "1.45 J/m²"}, "contact potential": {"bar": "missed, with an error in a change of 0.41 eV, against a bar of 0.30 and 0.82 for predicting no change", "least_change_taken_as_resolved": "0.45 eV"}}}, "warnings": ["Only those faces of Ti₅Si₄ that have small cells were tried, so it may have one of lower energy.", "Nothing tests how far the two crystals would react in time, or whether this interface could be grown. Other faces, endings or oxygen contents can give very different values."], "caution": "Some of these results are doubtful; see the notes after them.", "substrate": {"formula": "Ti5Si4", "space_group": "P4_12_12", "lattice_lengths_A": [6.679, 6.679, 12.144], "face": "(001)", "cells_in_the_ending": 1, "outer_planes_before_relaxing": "Ti, Ti at 0.4 Å, Si₂ at 0.9 Å, Ti₂ at 1.5 Å", "on_the_relaxed_bare_face": "each element's outermost atom lies at a depth of 0.0 Å for Ti and 0.4 Å for Si", "bare_work_function_eV": 3.6}, "film": {"formula": "ThRh3", "space_group": "Pm-3m", "lattice_lengths_A": [4.095, 4.095, 4.095], "face": "(100)", "cells_in_the_ending": 1, "outer_planes_before_relaxing": "Rh₂, ThRh at 2.0 Å", "on_the_relaxed_bare_face": "each element's outermost atom lies at a depth of 0.0 Å for Rh and 1.8 Å for Th", "note": "The lattice lengths are the unstrained crystal's, and the bare levels the strained film's.", "bare_work_function_eV": 4.81}, "fit": "5 cells of ThRh₃(100) on 2 of Ti₅Si₄(001), with [02-1] along [110], in 89.2 Å² and 132 atoms; the film is strained by +3.1% and +3.1% in the plane and −3.0% along its normal", "values": {"work_of_separation_J_per_m2": 5.33, "shortest_distance_across_A": 2.33, "contact_potential_eV": 1.21}, "standard_errors": {"work_of_separation_J_per_m2": 0.06, "contact_potential_eV": 0.41, "shortest_distance_across_A": 0.02}, "definitions": {"work_of_separation_J_per_m2": "The energy to part the interface into two relaxed slabs, with the film still strained.", "shortest_distance_across_A": "The shortest distance between an atom of the substrate and one of the film.", "contact_potential_eV": "The film's work function less the substrate's, on the bare faces that join.", "standard_errors": "Rough allowances for tied endings, a field in a slab, charge in r²SCAN's bands or a semimetal's gap on the k-mesh. They aren't statistical, and leave out the method's own error."}, "search": ["the learned potential PET-MAD, with D3's dispersion, relaxed 96 placings of 6 pairs of endings, and has a work of separation of 5.79 J/m² for this one", "Ti₅Si₄ ends, before relaxing and in one cell of its face, in Ti, Ti at 0.4 Å, Si₂ at 0.9 Å, Ti₂ at 1.5 Å", "ThRh₃ ends, before relaxing and in one cell of its face, in Rh₂, ThRh at 2.0 Å"], "other_endings": ["in the same DFT with Ti₅Si₄ ending in Si, Ti at 0.4 Å, Ti at 0.8 Å, Ti at 1.2 Å (the cut goes through a plane of Si₂, and leaves it partly filled, with Si), which ranks 0.03 J/m² behind: contact potential +0.78 eV and work of separation 5.45 J/m², with a bare work function of 4.03 eV for Ti₅Si₄ and Rh–Si nearest across (its joined cell's furthest atom, of Rh, moved 1.07 Å; less sure, for a rearranged bare slab)", "in the same DFT with Ti₅Si₄ ending in Ti, Si₂ at 0.5 Å, Ti₂ at 1.1 Å, Si₂ at 1.8 Å, which ranks 0.06 J/m² behind: contact potential +0.39 eV and work of separation 5.27 J/m², with a bare work function of 4.42 eV for Ti₅Si₄ and Rh–Si nearest across (its joined cell's furthest atom, of Rh, moved 1.80 Å; less sure, for a rearranged joined cell and a rearranged bare slab)", "another pair of endings ties with the first, in this ranking or in the potential's alone, so its values could have come first"], "bonding": "shortest distance across 2.33 Å (Rh–Si, the film's atom first); contacts within 1.17 times their covalent radii and 0.7 Å of both atoms' shortest: Rh–Si 15.7 per nm² at 2.33–2.72 Å, Rh–Ti 32.5 per nm² at 2.35–3.05 Å", "structure": {"cell_A": [[6.679, 6.679, 0.0], [-6.679, 6.679, 0.0], [0.0, 0.0, 35.84]], "symbols": "Ti Si Si Ti Ti Si Si Ti Ti Ti Si Si Ti Ti Si Si Ti Ti Ti Si Si Ti Ti Si Si Ti Ti Ti Si Si Ti Ti Si Si Ti Ti Ti Si Si Ti Ti Si Si Ti Ti Ti Si Si Ti Ti Si Si Ti Ti Ti Si Si Ti Ti Si Si Ti Ti Ti Si Si Ti Ti Si Si Ti Ti Th Rh Rh Rh Th Rh Rh Rh Th Rh Rh Rh Th Rh Rh Rh Th Rh Rh Rh Th Rh Rh Rh Th Rh Rh Rh Th Rh Rh Rh Th Rh Rh Rh Th Rh Rh Rh Th Rh Rh Rh Th Rh Rh Rh Th Rh Rh Rh Th Rh Rh Rh Th Rh Rh Rh", "substrate_atoms": 72, "positions_from_the_learned_potential_A": [[-3.35, 7.69, 6.8], [-1.52, 9.55, 6.71], [1.51, 5.89, 7.09], [-0.05, 7.73, 7.56], [3.36, 4.35, 7.62], [1.94, 2.44, 8.27], [4.74, 6.33, 8.34], [-0.03, 11.05, 8.61], [-2.2, 8.86, 9.13], [-4.34, 6.73, 9.57], [0.28, 2.02, 9.89], [4.31, 4.7, 10.03], [2.36, 3.32, 10.63], [-0.99, 6.71, 10.68], [0.94, 5.3, 11.2], [-3.03, 8.02, 11.4], [-1.03, 10.0, 11.76], [1.14, 1.14, 12.15], [3.32, 5.65, 12.54], [1.33, 3.65, 12.93], [-1.37, 7.64, 13.09], [0.02, 5.7, 13.63], [-3.36, 9.05, 13.67], [-1.98, 10.98, 14.28], [-4.67, 6.96, 14.37], [0.01, 2.34, 14.77], [2.2, 4.52, 15.21], [4.4, 6.65, 15.65], [-0.38, 11.4, 15.97], [-4.31, 8.66, 15.97], [-2.39, 10.05, 16.74], [1.02, 6.64, 16.76], [-0.89, 8.1, 17.2], [2.93, 5.39, 17.7], [0.93, 3.38, 17.57], [-1.3, 11.94, 18.63], [3.33, 7.69, 6.8], [-1.52, 2.88, 6.71], [-5.16, 5.89, 7.09], [-0.05, 1.05, 7.56], [-3.32, 4.35, 7.62], [1.94, 9.12, 8.27], [-1.94, 6.33, 8.34], [-0.03, 4.37, 8.61], [4.48, 8.86, 9.13], [2.34, 6.73, 9.57], [0.28, 8.7, 9.89], [-2.37, 4.7, 10.03], [2.36, 10.0, 10.63], [5.69, 6.71, 10.68], [0.94, 11.98, 11.2], [3.65, 8.02, 11.4], [-1.03, 3.32, 11.76], [1.14, 7.82, 12.15], [-3.36, 5.65, 12.54], [1.34, 10.32, 12.93], [5.3, 7.62, 13.1], [0.02, 12.36, 13.64], [3.33, 9.03, 13.7], [-1.98, 4.29, 14.26], [2.03, 6.97, 14.41], [0.03, 9.01, 14.79], [-4.48, 4.49, 15.19], [-2.3, 6.64, 15.52], [-0.38, 4.76, 15.94], [2.44, 8.64, 16.06], [-2.29, 3.34, 16.8], [-5.68, 6.65, 16.71], [-0.87, 1.24, 17.64], [-3.7, 5.36, 17.51], [0.97, 10.05, 17.66], [-1.31, 5.83, 18.4], [-1.68, 4.54, 29.13], [-4.36, 5.88, 28.95], [-2.36, 6.54, 27.18], [-3.69, 3.87, 27.18], [-1.68, 4.54, 25.16], [-4.36, 5.88, 25.15], [-2.35, 6.55, 23.2], [-3.72, 3.84, 23.2], [-1.69, 4.57, 21.37], [-4.39, 5.86, 21.32], [-3.2, 7.72, 17.94], [3.01, 10.34, 19.16], [-3.02, 8.55, 29.13], [0.98, 3.21, 28.95], [2.98, 3.87, 27.18], [-5.03, 7.88, 27.18], [-3.02, 8.54, 25.16], [0.99, 3.21, 25.15], [3.01, 3.87, 23.14], [-5.04, 7.89, 23.18], [-3.05, 8.39, 21.2], [1.03, 3.22, 21.24], [3.03, 3.58, 19.18], [1.16, 1.49, 19.11], [0.99, 9.88, 29.13], [-1.69, 11.22, 28.95], [0.31, 11.89, 27.18], [-1.02, 9.22, 27.18], [0.99, 9.88, 25.16], [-1.68, 11.22, 25.15], [0.29, 11.89, 23.17], [-1.03, 9.19, 23.14], [0.95, 9.87, 21.25], [-1.63, 11.28, 21.14], [1.07, 12.22, 19.06], [-1.14, 9.38, 19.14], [-0.35, 0.53, 29.13], [3.65, 8.55, 28.95], [-1.02, 2.54, 27.18], [4.32, 6.55, 27.18], [-0.35, 0.53, 25.16], [3.66, 8.55, 25.15], [-1.03, 2.54, 23.19], [4.34, 6.55, 23.16], [-0.42, 0.62, 21.22], [3.62, 8.55, 21.11], [-1.11, 3.0, 19.17], [3.53, 7.75, 18.14], [2.32, 5.87, 29.13], [-0.36, 7.21, 28.95], [1.65, 7.88, 27.18], [0.32, 5.21, 27.18], [2.32, 5.87, 25.16], [-0.35, 7.21, 25.15], [1.64, 7.86, 23.16], [0.36, 5.23, 23.17], [2.51, 5.96, 21.19], [-0.43, 7.14, 21.11], [1.05, 7.87, 19.01], [0.79, 5.19, 19.29]], "relaxed_positions_A": [[-3.35, 7.69, 6.8], [-1.52, 9.55, 6.71], [1.51, 5.89, 7.09], [-0.05, 7.73, 7.56], [3.36, 4.35, 7.62], [1.94, 2.44, 8.27], [4.74, 6.33, 8.34], [-0.03, 11.05, 8.61], [-2.2, 8.86, 9.13], [-4.34, 6.73, 9.57], [0.28, 2.02, 9.89], [4.31, 4.7, 10.03], [2.36, 3.32, 10.63], [-0.99, 6.71, 10.68], [0.94, 5.3, 11.2], [-3.03, 8.02, 11.4], [-1.03, 10.0, 11.76], [1.14, 1.14, 12.15], [3.32, 5.65, 12.54], [1.33, 3.66, 12.94], [-1.38, 7.64, 13.1], [0.01, 5.69, 13.62], [-3.37, 9.02, 13.69], [-2.0, 10.98, 14.27], [-4.69, 6.97, 14.38], [0.0, 2.34, 14.81], [2.18, 4.52, 15.23], [4.39, 6.67, 15.6], [-0.41, 11.42, 15.98], [-4.3, 8.65, 16.02], [-2.39, 10.04, 16.76], [1.03, 6.67, 16.78], [-0.9, 8.09, 17.19], [2.94, 5.41, 17.69], [0.87, 3.42, 17.58], [-1.29, 11.97, 18.57], [3.33, 7.69, 6.8], [-1.52, 2.88, 6.71], [-5.16, 5.89, 7.09], [-0.05, 1.05, 7.56], [-3.32, 4.35, 7.62], [1.94, 9.12, 8.27], [-1.94, 6.33, 8.34], [-0.03, 4.37, 8.61], [4.48, 8.86, 9.13], [2.34, 6.73, 9.57], [0.28, 8.7, 9.89], [-2.37, 4.7, 10.03], [2.36, 10.0, 10.63], [5.69, 6.71, 10.68], [0.94, 11.98, 11.2], [3.65, 8.02, 11.4], [-1.03, 3.32, 11.76], [1.14, 7.82, 12.15], [-3.36, 5.65, 12.54], [1.33, 10.34, 12.93], [5.3, 7.62, 13.11], [0.0, 12.35, 13.64], [3.32, 9.02, 13.69], [-1.99, 4.28, 14.25], [2.01, 6.97, 14.41], [0.02, 9.02, 14.79], [-4.5, 4.49, 15.21], [-2.31, 6.67, 15.5], [-0.4, 4.79, 15.93], [2.45, 8.63, 16.05], [-2.29, 3.33, 16.8], [-5.65, 6.62, 16.76], [-0.87, 1.24, 17.56], [-3.68, 5.34, 17.57], [0.94, 10.05, 17.63], [-1.27, 5.78, 18.32], [-1.68, 4.54, 29.14], [-4.36, 5.88, 28.97], [-2.36, 6.54, 27.2], [-3.69, 3.88, 27.2], [-1.68, 4.54, 25.18], [-4.35, 5.88, 25.17], [-2.33, 6.56, 23.23], [-3.73, 3.84, 23.23], [-1.71, 4.6, 21.36], [-4.4, 5.85, 21.37], [-3.18, 7.67, 18.0], [2.96, 10.29, 19.18], [-3.02, 8.55, 29.14], [0.98, 3.21, 28.97], [2.99, 3.87, 27.2], [-5.02, 7.88, 27.2], [-3.02, 8.55, 25.18], [0.99, 3.21, 25.17], [3.0, 3.86, 23.16], [-5.03, 7.89, 23.19], [-3.04, 8.42, 21.22], [1.02, 3.24, 21.25], [3.04, 3.61, 19.17], [1.16, 1.49, 19.13], [0.99, 9.88, 29.14], [-1.69, 11.22, 28.97], [0.32, 11.89, 27.2], [-1.01, 9.22, 27.2], [0.99, 9.88, 25.18], [-1.68, 11.22, 25.17], [0.28, 11.88, 23.19], [-1.03, 9.19, 23.19], [0.92, 9.85, 21.27], [-1.66, 11.24, 21.19], [1.06, 12.2, 19.12], [-1.14, 9.37, 19.16], [-0.34, 0.53, 29.14], [3.66, 8.55, 28.97], [-1.02, 2.54, 27.2], [4.33, 6.55, 27.2], [-0.34, 0.53, 25.18], [3.66, 8.55, 25.17], [-1.02, 2.55, 23.21], [4.35, 6.55, 23.19], [-0.42, 0.63, 21.22], [3.64, 8.61, 21.18], [-1.15, 2.94, 19.19], [3.53, 7.74, 18.15], [2.33, 5.87, 29.14], [-0.35, 7.22, 28.97], [1.65, 7.88, 27.2], [0.32, 5.21, 27.2], [2.33, 5.87, 25.18], [-0.34, 7.21, 25.17], [1.67, 7.86, 23.2], [0.38, 5.24, 23.18], [2.54, 5.97, 21.2], [-0.37, 7.16, 21.18], [1.07, 7.88, 19.05], [0.78, 5.21, 19.33]], "largest_force_eV_per_A": 0.05}, "notes_on_the_results": {"warnings": ["The joined cell has rearranged, moving an atom of Rh in ThRh₃ by 1.9 Å, and another search could end elsewhere.", "Alone, the slab of ThRh₃ has rearranged, moving an atom of Rh by 2.9 Å. Its bare levels are that slab's, and the work is measured against it."]}, "run_times": ["structure search with the learned potential PET-MAD and D3 (132 atoms): 618 s on 16 vCPUs (AMD EPYC).", "r²SCAN+rVV10 relaxation of a slab in our DFT code, 7 runs (60 to 132 atoms): 65 to 775 s each on 16 vCPUs (AMD EPYC, Intel Xeon).", "r²SCAN+rVV10 single point of a slab in our DFT code, 7 runs (60 to 132 atoms): 47 to 386 s each on 16 vCPUs (AMD EPYC, Intel Xeon)."]}